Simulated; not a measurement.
{"formula": "Cs4ZrO4", "space_group": "P2_1/c", "property": "spin–orbit splittings at the band edges", "method": {"name": "r²SCAN with spin–orbit coupling", "program": "dft", "known_error": "In our tests on 11 semiconductors with no atom heavier than tellurium, r²SCAN's split-off energies were typically 5% under the measured ones (in Carrier and Wei, arXiv:cond-mat/0403409), while its gaps are usually too narrow, and its spin splittings have had only one test against measurement (Sakano et al., arXiv:1205.3005)."}, "notes": ["The bands, and so the gap, were made self-consistent with spin–orbit coupling, with no atom moved.", "The crystal has an inversion, which with time reversal keeps every level twofold, so no band's spins are split.", "Coordinates of k are in the reciprocal axes of the conventional cell.", "The remaining notes are on the crystal's structure and ground state.", "The gap in r²SCAN+rVV10 is typically 20 to 30% too narrow, by our tests."], "structure": {"cell": {"a": 7.136, "b": 19.709, "c": 7.097, "beta": 112.64}, "sites": [["Cs", "4e", 0.1524, 0.0836, 0.2222], ["Cs", "4e", 0.2, 0.2173, 0.674], ["Cs", "4e", 0.2821, 0.0162, 0.7525], ["Cs", "4e", 0.3238, 0.6877, 0.3296], ["Zr", "4e", 0.2459, 0.6226, 0.8056], ["O", "4e", 0.0776, 0.6913, 0.6115], ["O", "4e", 0.0904, 0.595, 0.9724], ["O", "4e", 0.2872, 0.5481, 0.6387], ["O", "4e", 0.5018, 0.6661, 0.9875]], "relaxed_in": "r²SCAN+rVV10", "starting_structure": "a measured one from the Crystallography Open Database"}, "values": {"r²SCAN_gap_without_the_coupling_eV": 3.51, "r²SCAN_gap_with_the_coupling_eV": 3.51, "valence_top_at": "near k = (0.17, 0, 0.13)", "conduction_bottom_at": "Γ", "valence_spin_splitting_meV": 0, "valence_spin_splitting_coefficient_α_eV_Å": 0, "conduction_spin_splitting_meV": 0, "conduction_spin_splitting_coefficient_α_eV_Å": 0}, "ground_state": {"method": "r²SCAN+rVV10", "program": "dft", "energy_above_hull_meV_per_atom": 0, "magnetic_order": "none"}, "notes_on_the_results": {"notes": ["Without the coupling, neither edge is a threefold level that lies clear of the other bands, so no split-off energy is given."]}, "run_times": {"this_property": ["r²SCAN single point (36 atoms, 12 k-points): 22 s on 4 vCPUs (AMD EPYC).", "r²SCAN single point (36 atoms, 60 k-points): 20 s on 16 vCPUs (AMD EPYC).", "r²SCAN single point with band energies, 3 runs (36 atoms, 12 k-points): from 15 s (bands at 10 k-points) to 19 s (bands at 29 k-points) on 16 vCPUs (AMD EPYC), summing to 53 s.", "r²SCAN+SOC single point with band energies (36 atoms, 12 k-points, with a search for the band edges over many further k-points): 58 s on 16 vCPUs (AMD EPYC).", "Together these used 36 vCPU-minutes."]}}